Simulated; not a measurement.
{"formula": "Ba4FeTi2O10", "space_group": "Cmce", "property": "band gap", "method": {"name": "HSE06, without phonons or spin–orbit coupling", "program": "dft", "known_error": "In our tests on 44 magnetic insulators of 3d metals, HSE06 missed the measured gap, mostly an edge of absorption, by 0.7 eV on average, and was usually too wide."}, "notes": ["The least direct gap is taken within one spin.", "HSE06's band edges were sought on its k-mesh, at points where the ground state's bands lie at or near their edges, and where its own levels pointed to a narrower gap. So a place that symmetry doesn't fix is usually taken from those bands, and is only rough.", "Excitations within a partly filled d shell can absorb light far below this gap.", "Coordinates of k are in the reciprocal axes of the conventional cell.", "The remaining notes are on the crystal's structure and ground state.", "r²SCAN+U can choose the wrong magnetic order, or give one to a crystal that really has none."], "caution": "The crystal's structure or ground state is in some doubt; see the notes after the results.", "structure": {"cell": {"a": 5.778, "b": 13.341, "c": 12.882}, "sites": [["Ba", "8f", 0, 0.034, 0.362], ["Ba", "8f", 0, 0.2379, 0.1013], ["Fe", "4a", 0, 0, 0], ["Ti", "8f", 0, 0.1318, 0.8476], ["O", "8e", 0.25, 0.3815, 0.25], ["O", "8f", 0, 0.036, 0.1402], ["O", "8f", 0, 0.2336, 0.3577], ["O", "16g", 0.221, 0.1026, 0.9651]], "relaxed_in": "r²SCAN+U (U = 2.5 eV on Fe and 1.4 eV on Ti)", "starting_structure": "a guess, made by putting other elements into another crystal's structure, and relaxing or resizing it with learned potentials"}, "values": {"band_gap_eV": 3.28, "gap_type": "between opposite spins", "valence_top_at": "near k = (0.37, 0, 0)", "conduction_bottom_at": "zone-boundary point k = (0, 1, 0)", "least_direct_gap_eV": 3.55, "least_direct_gap_at": "Γ", "sizes_of_the_largest_moments_within_atomic_spheres_μB": {"Fe": 1.83}}, "ground_state": {"method": "r²SCAN+U", "program": "dft", "energy_above_hull_meV_per_atom": 8, "band_gap_eV": 2.13, "magnetic_order": "ferromagnetic", "kind_of_order_is_decided_in_this_method": false}, "notes_on_the_results": {"notes": ["The valence top is in the minority spin, and the conduction bottom in the other.", "The remaining notes are on the crystal's structure and ground state.", "The magnetic order is undecided, since the lowest states are too close to rank with confidence.", "The gap depends on the order: in r²SCAN+U and on the same k-points, another state, with opposed spins and no net moment, has a gap that is 0.11 eV wider."]}, "run_times": {"this_property": ["HSE06 single point with band energies (34 atoms, 24 k-points, bands at 4 k-points, spin-polarised): 1.7 min on 32 vCPUs (AMD EPYC)."]}}